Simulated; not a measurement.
{"formula": "La6Ti3S14", "space_group": "P3", "property": "surface energy and band edges", "of": {"face": "(0 0 0 1)", "terminations": ["S, with 3 La at 1.20 Å beneath it as cut", "Ti, with 3 S at 0.86 Å beneath it as cut"]}, "method": {"name": "r²SCAN on a slab", "program": "dft"}, "notes": ["The cut isn't flat, but goes round some atoms.", "The cut breaks 9.6 La–S (3.04 to 3.31 Å) and 2.1 Ti–S (2.24 Å) bonds per nm², for the two new faces together.", "The slab's two sides differ, so its energy and stress are their means, and any pair of numbers is in the order of the terminations.", "The slab is bare and stoichiometric. A learned potential (PET-OMat) chose its cut and starting positions, from which r²SCAN relaxed it, with its middle held.", "The remaining notes are on the crystal's structure and ground state.", "r²SCAN can choose the wrong magnetic order, or give one to a crystal that really has none."], "caution": "Some of these results are doubtful; see the notes after them.", "structure": {"cell": {"a": 10.378, "c": 5.892}, "sites": [["La", "3d", 0.0237, 0.4605, 0], ["La", "3d", 0.3084, 0.2064, 0.4978], ["Ti", "1a", 0, 0, 0.0764], ["Ti", "1b", "1/3", "2/3", 0.583], ["Ti", "1c", "2/3", "1/3", 0.7327], ["S", "1a", 0, 0, 0.6966], ["S", "1b", "1/3", "2/3", 0.203], ["S", "3d", 0.0807, 0.2294, 0.2226], ["S", "3d", 0.1864, 0.7492, 0.7282], ["S", "3d", 0.4266, 0.2473, 0.9674], ["S", "3d", 0.51, 0.0937, 0.5001]], "relaxed_in": "r²SCAN", "starting_structure": "a calculated one from the Alexandria database", "slab": {"atoms": 92, "thickness_A": 23.6, "surface_cell": {"a": 10.38, "b": 10.38, "gamma": 120.0}}}, "values": {"mean_surface_energy_J_per_m2": null, "ionisation_energy_eV": null, "electron_affinity_eV": null}, "ground_state": {"method": "r²SCAN", "program": "dft", "energy_above_hull_meV_per_atom": 16, "magnetic_order": "antiferromagnetic"}, "notes_on_the_results": {"notes": ["Those differ slightly, which adds to the error of any difference between the runs, and can by itself fail a check.", "The slab, or the cell that it's set against, may not have kept the crystal's state of spins and orbitals. So its figures are unreliable, and none is given as a value.", "The remaining notes are on the crystal's structure and ground state.", "Without a U, the gap in r²SCAN of a compound with moments on an open d shell can be several times too narrow."], "on_the_method": {"known_error": "None applies, since it gives no value."}}, "run_times": {"this_property": ["The learned potential PET-OMat, first guess at the structure, which DFT may not use (46 atoms): 12 s on 4 vCPUs (AMD EPYC).", "The learned potential PET-OMat, screening and relaxations of candidate slabs, 4 runs: from 82 s (at most 96 atoms, 1 face) to 6.8 min (at most 200 atoms, 7 faces) on 16 vCPUs, summing to 15 min.", "r²SCAN single point, 9 runs (spin-polarised): from 4.2 min (46 atoms, 252 k-points) to 76 min (230 atoms, 18 k-points, cell with vacuum) on 32 vCPUs, summing to 4.4 h.", "r²SCAN single point, 10 runs (spin-polarised): from 26 s (46 atoms, 3×3×3 k-mesh) to 6.0 min (138 atoms, 9 k-points, cell with vacuum) on 16 vCPUs (AMD EPYC), summing to 25 min.", "r²SCAN relaxation in a fixed cell, 7 runs (spin-polarised, cell with vacuum): from 5.1 min (138 atoms, 6 k-points, 6 steps) to 58 min (230 atoms, 8 k-points, 6 steps) on 32 vCPUs, summing to 2.5 h.", "r²SCAN relaxation in a fixed cell (92 atoms, 6 k-points, spin-polarised, cell with vacuum, 5 steps): 2.2 min on 16 vCPUs (AMD EPYC).", "r²SCAN single point with band energies, 2 runs (230 atoms, 18 k-points, bands at 10 k-points, spin-polarised, cell with vacuum): 46 to 74 min each on 32 vCPUs (Intel Xeon).", "r²SCAN single point with band energies, 3 runs (spin-polarised): from 13 s (46 atoms, 9 k-points, bands at 1 k-point) to 12 min (138 atoms, 9 k-points, bands at 14 k-points, cell with vacuum) on 16 vCPUs (AMD EPYC), summing to 13 min.", "HSE06 single point with band energies (46 atoms, 9 k-points, bands at 2 k-points, spin-polarised): 2.5 min on 32 vCPUs (AMD EPYC).", "HSE06 single point, out of memory, 2 runs (138 atoms, 2 k-points, spin-polarised, cell with vacuum): 20 to 22 s each on 16 vCPUs (AMD EPYC).", "HSE06 single point, 2 runs (4 k-points, spin-polarised, cell with vacuum): 16 min (46 atoms) and 16 min (92 atoms) on 16 vCPUs (AMD EPYC).", "r²SCAN single point, 6 runs (spin-polarised, cell with vacuum): from 87 s (46 atoms, 4 k-points) to 76 min (92 atoms, 36 k-points) on 16 vCPUs, summing to 2.9 h.", "r²SCAN single point (92 atoms, 36 k-points, spin-polarised, cell with vacuum): 18 min on 32 vCPUs (AMD EPYC).", "r²SCAN relaxation in a fixed cell, 4 runs (spin-polarised, cell with vacuum): from 9.5 min (46 atoms, 16 k-points, 4 steps) to 80 min (92 atoms, 16 k-points, 8 steps) on 16 vCPUs (AMD EPYC), summing to 1.9 h.", "r²SCAN single point with band energies (92 atoms, 36 k-points, bands at 6 k-points, spin-polarised, cell with vacuum): 28 min on 32 vCPUs (AMD EPYC).", "Together these used 413 vCPU-hours.", "These runs were for 5 cuts of its faces together."]}}